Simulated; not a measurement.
{"formula": "GaAlAs2", "space_group": "P-4m2", "property": "point defect", "of": {"defect": "Ga on Al's site"}, "method": {"name": "r²SCAN supercell at one k-point, searched from several starting structures in PBEsol, corrected for its size, and set against HSE06's band edges, with the energies of the states that are stable or nearly so from a larger supercell of 96 atoms", "program": "VASP 6.6.1, with our DFT code for the band edges and the permittivity, and pydefect 0.10.1 for the correction", "known_error": "This sort of defect wasn't checked systematically, but donors' levels deeper than 0.1 eV were 0.4 eV from measured ones on average, and anion vacancies' 0.6 eV; formation energies were 0.5 eV off for Schottky and Frenkel pairs, nearly all in halides, and a like calculation of neutral oxygen vacancies was 0.8 eV off; those tests had no larger supercell."}, "notes": ["Charges from +2 to −2 were calculated, in a supercell of 48 atoms whose images lie 10.6 Å apart. There, at one mean-value k-point, away from Γ, VASP relaxed 15 defect structures with PBEsol, and then, with r²SCAN, the best at each charge that the defect held. A relaxation stops, often at its first step in the second functional, once it is predicted to gain under 4 meV more in the first or 8 meV in the second, and that gain is counted. One that runs out of steps may have up to 50 meV left. The size correction (after Kumagai and Oba) uses a static permittivity of 11.7 to 11.8 by axis.", "An electron that might trap itself beside it wasn't sought. Only the nearest neighbours are listed, so longer bonds may be left out.", "The remaining notes are on the crystal's structure and ground state.", "The gap in r²SCAN is typically 20 to 30% too narrow, by our tests."], "caution": "Some of these results are doubtful; see the notes after them.", "values": {"host_band_gap_eV": 1.84, "stable_charges": [0], "transition_levels": [], "formation_energy_with_fermi_level_at_valence_band_top_eV": {"0": -0.01}, "formation_energy_with_fermi_level_in_mid_gap_eV": -0.01, "growth_for_these_energies": {"favours_the_defect": "most", "chemical_potentials_from_elements_at_0_K_eV": {"Ga": 0.0, "Al": -0.34}, "in_equilibrium_with": ["solid GaAs from the Materials Project"]}}, "structure": {"cell": {"a": 4.013, "c": 5.668}, "sites": [["Ga", "1a", 0, 0, 0], ["Al", "1c", 0.5, 0.5, 0.5], ["As", "2g", 0, 0.5, 0.2507]], "relaxed_in": "r²SCAN", "starting_structure": "an ordered model of a disordered alloy, made by putting other elements into a structure from the Materials Project or the Crystallography Open Database and relaxing it with the learned potential PET-OMat"}, "ground_state": {"method": "r²SCAN", "program": "our DFT code", "energy_above_hull_meV_per_atom": 4, "magnetic_order": "none"}, "notes_on_the_results": {"notes": ["Aligned by the mean electrostatic potential, HSE06's valence-band top lies 0.20 eV below r²SCAN's, and its conduction-band bottom 0.19 eV above r²SCAN's, whose gap is 1.45 eV with the supercell's settings. Unless it is said below, a deep level stays put while those edges move, so its depth changes by that edge's shift.", "With r²SCAN, VASP also relaxed the states that are stable or nearly so in a larger supercell, of 96 atoms whose images lie 13.9 Å apart, and corrected them likewise. That changed their energies by 0.00 eV at 0. The results include those changes, while the structures and any other state's energy are the first cell's. Counting from the valence-band top, the first cell alone gave no level in the gap.", "The defect is neutral at every Fermi level, with no level in the gap.", "At a charge of 0, it has 4 As at 2.46 Å, where Al had 4 As at 2.45 Å.", "These energies put the crystal 4 meV per atom above its competing phases of other formulas, which is within the functional's error, so it is taken as level with them, which narrows the chemical potentials' range or fixes them.", "With the Fermi level at the valence-band top, the formation energy is 5.29 eV at a charge of −2. By these runs that charge is never stable, and in a larger cell the defect may not keep it.", "Another form of this crystal is 1 meV per atom lower, so this one may be unstable to a distortion that this supercell can't hold."]}, "run_times": {"this_property": ["Our DFT code, r²SCAN single point (4 atoms, 96 k-points): 5 s on 4 vCPUs (AMD EPYC).", "Our DFT code, HSE06 single point with band energies (4 atoms, 245 k-points, bands at 2 k-points): 21 s on 16 vCPUs (AMD EPYC).", "Our DFT code, r²SCAN single point with band energies (4 atoms, 245 k-points, bands at 4 k-points): 5 s on 4 vCPUs (AMD EPYC).", "Our DFT code, r²SCAN DFPT Γ-point phonons, permittivity and Born charges with their ground state (4 atoms, 150 k-points, 968-point k-mesh for the density and further k-points of its own for the field's response): 52 s on 4 vCPUs (AMD EPYC).", "pydefect, finite-size charge corrections, 14 runs: 2 to 3 s each on 4 vCPUs (AMD EPYC), summing to 30 s.", "Its runs, timed or not, include those on the perfect crystal, and any on an element, but not those behind its hull of competing phases."]}}